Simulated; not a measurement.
{"formula": "FeNiAl12", "space_group": "Amm2", "property": "electric field gradients and quadrupole couplings", "method": {"name": "r²SCAN", "program": "our DFT code", "known_error": "In our tests on 74 crystals, none a known magnet or with a U, 83 quadrupole couplings lay typically 10% from the measured ones, but small ones can be far off, and in four salts with nearly degenerate d orbitals Fe's Mössbauer splittings were mostly 1.6 to 3 times too large."}, "notes": ["The gradients are for atoms at rest. Vzz is the tensor's principal value of largest size. A coupling is the size of eQVzz/h, for the isotope's tabulated quadrupole moment Q (Stone, IAEA, INDC(NDS)-0833, 2021). A site's number counts its element's sites in the structure's order.", "The gradient at Ni is less sure than the known error says. In our repeats of gradients over 0.3 × 10²¹ V/m² that passed our other checks, our DFT code's and VASP's sizes differed by over a quarter at 17 of 48 sites of Ni and 12 of 44 of Ir, against 4% of all others.", "The remaining notes are on the crystal's structure and ground state.", "r²SCAN puts the magnetic metals Cr, Fe and Co too low in energy beside many of their compounds, so one that has been made can seem unstable, most of all where that element is among its competing phases."], "caution": "Some of these results are doubtful; see the notes after them.", "values": {"sites": {"Fe": {"Vzz_1e21_V_per_m2": 2.07, "asymmetry": 0.87}, "Ni": {"Vzz_1e21_V_per_m2": -0.94, "asymmetry": 0.73, "isotope": "61Ni", "quadrupole_coupling_size_MHz": 3.67, "highest_NQR_line_MHz": 1.99}, "Al1": {"Vzz_1e21_V_per_m2": -2.68, "asymmetry": 0.2, "Vzz_axis": "along its bonds to Al and Fe", "isotope": "27Al", "quadrupole_coupling_size_MHz": 9.5, "highest_NQR_line_MHz": 2.83}, "Al2": {"Vzz_1e21_V_per_m2": -1.47, "asymmetry": 0.72, "Vzz_axis": "along its bonds to Al and Ni", "isotope": "27Al", "quadrupole_coupling_size_MHz": 5.21, "highest_NQR_line_MHz": 1.44}, "Al3": {"Vzz_1e21_V_per_m2": -3.09, "asymmetry": 0.31, "Vzz_axis": "at 17° to its shortest bond (to Fe)", "isotope": "27Al", "quadrupole_coupling_size_MHz": 11.0, "highest_NQR_line_MHz": 3.23}, "Al4": {"Vzz_1e21_V_per_m2": -1.85, "asymmetry": 0.23, "Vzz_axis": "at 16° to its shortest bond (to Ni)", "isotope": "27Al", "quadrupole_coupling_size_MHz": 6.56, "highest_NQR_line_MHz": 1.95}, "Al5": {"Vzz_1e21_V_per_m2": 1.8, "asymmetry": 0.7, "Vzz_axis": "along c", "isotope": "27Al", "quadrupole_coupling_size_MHz": 6.4, "highest_NQR_line_MHz": 1.78}}}, "structure": {"cell": {"a": 8.7, "b": 7.417, "c": 6.415}, "sites": [["Fe", "2a", 0, 0, 0], ["Ni", "2b", 0.5, 0, 0.0714], ["Al", "4c", 0.1503, 0, 0.6865], ["Al", "4c", 0.3489, 0, 0.3945], ["Al", "4d", 0, 0.1804, 0.3321], ["Al", "4e", 0.5, 0.1824, 0.7429], ["Al", "8f", 0.2479, 0.1791, 0.0375]], "relaxed_in": "r²SCAN", "starting_structure": "a guess, made by putting other elements into another crystal's structure, and relaxing or resizing it with learned potentials"}, "ground_state": {"method": "r²SCAN", "program": "our DFT code", "energy_above_hull_meV_per_atom": 52, "magnetic_order": "ferromagnetic", "kind_of_order_is_decided_in_this_method": false}, "notes_on_the_results": {"notes": ["The run for the nuclei lost most of the crystal's weak moments, so its values aren't those of the magnetic state.", "By Löwdin's projections, Al1's p orbital along the axis of Vzz holds 0.79 electrons, and the two across it 0.68 each on average; Al3's p orbital along the axis of Vzz holds 0.80 electrons, and the two across it 0.62 each on average; Al4's p orbital along the axis of Vzz holds 0.79 electrons, and the two across it 0.64 each on average. These counts move charge from anions to cations, so they compare only between sites with like neighbours, and to about 0.03 electron. In our tests an imbalance of under 0.2 electron followed the gradient poorly.", "At Fe and Ni, a coarser mesh of k-points may change the gradient by up to a quarter, or by 0.04 × 10²¹ V/m² where it is small.", "Where the asymmetry is near 1, Vzz's sign and axis say little.", "The remaining notes are on the crystal's structure and ground state.", "The magnetic order is undecided, since the lowest states are too close to rank with confidence. DFT often gives a metal weak moments that the real one lacks, so this one's may not be real."]}, "run_times": {"this_property": ["Our DFT code, r²SCAN single point with electric field gradients, 2 runs (14 atoms, spin-polarised): 69 s (500 k-points) and 2.2 min (980 k-points) on 16 vCPUs (AMD EPYC).", "Our DFT code, r²SCAN single point (14 atoms, 500 k-points, spin-polarised): 88 s on 16 vCPUs (AMD EPYC).", "Together these used 77 vCPU-minutes."]}}